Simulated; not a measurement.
{"formula": "FeNi2", "space_group": "Cmcm", "property": "Bader charges", "method": {"name": "r²SCAN, with Bader's analysis of the density", "program": "our DFT code", "known_error": "In our tests on over 100 crystals, our DFT code's and VASP's mean charges of an element differed by 0.01 e in the median, and by about 0.3 e at most, in perchlorates, where our DFT code's match a calculation with all the electrons."}, "notes": ["A Bader charge is not an oxidation state: in a salt it's usually smaller, and in an alloy it also counts how the atoms share the space.", "Our own script averages the atoms' charges, and gives any maximum of the density on a bond between two like atoms of a non-metal or metalloid to those atoms.", "Electrons between the atoms, as in an electride, count as an atom's unless the density has a maximum there.", "The remaining notes are on the crystal's structure and ground state.", "r²SCAN puts the magnetic metals Cr, Fe and Co too low in energy beside many of their compounds, so one that has been made can seem unstable, most of all where that element is among its competing phases.", "r²SCAN can give a metal moments that are too large, or that the real one lacks, and can choose the wrong order."], "values": {"mean_charges_e": {"Fe": 0.23, "Ni": -0.11}, "mean_basin_volumes_Å3": {"Fe": 10.9, "Ni": 11.1}}, "structure": {"cell": {"a": 2.469, "b": 13.217, "c": 4.047}, "sites": [["Fe", "4c", 0, 0.2142, 0.25], ["Ni", "4c", 0, 0.5519, 0.25], ["Ni", "4c", 0, 0.8879, 0.25]], "relaxed_in": "r²SCAN", "starting_structure": "a calculated one from the Alexandria database"}, "ground_state": {"method": "r²SCAN", "program": "our DFT code", "energy_above_hull_meV_per_atom": 137, "magnetic_order": "ferromagnetic"}, "notes_on_the_results": {"notes": ["The remaining notes are on the crystal's structure and ground state.", "Another structure of this formula, one from Alexandria in space group I4_1/amd, lies 122 meV per atom below the crystal."]}, "run_times": {"this_property": ["Our DFT code, r²SCAN single point with Bader charges (6 atoms, 1,280 k-points, spin-polarised): 2.0 min on 4 vCPUs (Intel Xeon)."]}}